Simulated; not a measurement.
{"formula": "EuCu", "space_group": "Pnma", "property": "surface energy and work function", "of": {"face": "(1 0 0)", "termination": "Eu, with Cu at 1.17 Å beneath it as cut"}, "method": {"name": "r²SCAN on a slab", "program": "dft", "known_error": "In our r²SCAN tests on four faces of Fe and Ni, work functions were 0.25 to 1.0 eV too low, and Fe's mean surface energy matched measurement; other magnets' are untested."}, "notes": ["The slab was started in the crystal's magnetic order, and no other was tried at the face.", "The surface stress is rough: in our test on one face of a metal, it went from 0.8 to 1.9 N/m with the mesh and the thickness.", "The moments are sizes, for each element's outermost atoms, however deep those lie. Each is within a sphere whose radius is about 0.4 of its atom's shortest bond, so a change in that bond at the face changes the value by that alone.", "The cut breaks 23.7 Eu–Cu (3.05 to 3.15 Å) and 15.8 Eu–Eu (3.81 Å) bonds per nm², for the two new faces together.", "The slab is bare and stoichiometric. A learned potential (PET-OMat) chose its cut and starting positions, from which r²SCAN relaxed it. A reconstruction may have been missed, and no other thickness was tried.", "The remaining notes are on the crystal's structure and ground state.", "r²SCAN puts Eu's filled 4f levels too high, which narrows the gap of a compound of divalent Eu or closes it, and its volume can be 5% too small.", "r²SCAN can choose the wrong magnetic order in a metal."], "values": {"surface_energy_J_per_m2": 0.84, "work_function_eV": 2.32, "tensile_surface_stress_averaged_over_directions_N_per_m": 0.8, "outer_atoms_move_out_from_slab_middle_A": {"Eu": -0.12}, "moment_within_spheres_of_topmost_atoms_μB": {"Eu": 6.98}, "their_moment_within_spheres_in_the_crystal_μB": {"Eu": 6.86}}, "structure": {"cell": {"a": 7.844, "b": 4.307, "c": 5.871}, "sites": [["Eu", "4c", 0.1783, 0.25, 0.1222], ["Cu", "4c", 0.0293, 0.25, 0.5995]], "relaxed_in": "r²SCAN", "starting_structure": "a calculated one from the Materials Project", "slab": {"atoms": 16, "thickness_A": 15.7, "surface_cell": {"a": 4.31, "b": 5.87, "gamma": 90.0}}}, "ground_state": {"method": "r²SCAN", "program": "dft", "energy_above_hull_meV_per_atom": 0, "magnetic_order": "ferromagnetic"}, "run_times": {"this_property": ["The learned potential PET-OMat, first guess at the structure, which DFT may not use (8 atoms): 7 s on 4 vCPUs (AMD EPYC).", "The learned potential PET-OMat, screening and relaxations of candidate slabs, 3 runs (at most 96 atoms): from 39 s (1 face) to 2.5 min (14 faces) on 16 vCPUs (AMD EPYC), summing to 3.8 min.", "r²SCAN relaxation in a fixed cell, 4 runs (spin-polarised, cell with vacuum, 4 steps): from 46 s (16 atoms, 45 k-points) to 1.8 min (24 atoms, 36 k-points) on 16 vCPUs (AMD EPYC), summing to 4.7 min.", "r²SCAN single point, 7 runs (spin-polarised): from 39 s (8 atoms, 1,092 k-points) to 2.0 min (24 atoms, 78 k-points, cell with vacuum) on 16 vCPUs, summing to 8.7 min.", "Together these used 4.6 vCPU-hours.", "These runs were for 4 cuts of its faces together."]}}